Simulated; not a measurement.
{"formula": "Sc2SbSe", "space_group": "Pnma", "property": "optical response and colour of a metal", "method": {"name": "r²SCAN", "program": "dft", "known_error": "In our tests on 21 metals, its reflectance near 633 nm missed the measured one by 4 percentage points in the median, but by 19 to 28 in copper, TiN and AuAl₂, and in an earlier test by 38 in VN."}, "notes": ["The spectrum is that of independent particles, without local fields or spin–orbit coupling. The free electrons' damping isn't calculated, but taken as 0.1 eV. The transitions between bands are smeared by 0.1 eV, and their lifetimes, which would smooth peaks and dips, are left out.", "A reflectance is a flat surface's at normal incidence, and the colour is that of its mirror reflection in daylight. They and ε are means over polarisations. The film is free-standing and has that mean ε, and the sunlight is AM1.5G. The sphere is far smaller than the wavelength, and a value for a range is a mean over photon energy. The dip is the lowest clear local minimum from 390 to 750 nm, and its place is only rough.", "The lowest plasmon is taken as the first energy at which ε₁ rises through zero with an ε₂ under 2, or under 5 if that zero is sharp. The strongest peak of energy loss can lie far higher. Over 8 eV ε₁ often grazes zero, so the plasmon can be many eV wide, and another zero could have counted. Its energy hasn't been tested against measurement."], "caution": "The crystal's structure or ground state is in some doubt; see the notes after the results.", "values": {"unscreened_plasma_energy_of_free_electrons_eV": 2.08, "least_unscreened_plasma_energy_over_polarisations_eV": 1.51, "polarisation_of_plasmon_and_onset": "along b", "lowest_plasmon_eV": 17.23, "interband_onset_eV": null, "reflectance_percent": {"450 nm": 36, "550 nm": 36, "633 nm": 32, "650 nm": 32}, "permittivity_at_633_nm": {"ε1": 7.7, "ε2": 7.8}, "dip_in_reflectance": {"wavelength_nm": 700, "reflectance_percent": 31}, "interband_ε2": {"0.5 eV": 29, "0.75 eV": 20, "1 eV": 15, "1.25 eV": 11, "1.5 eV": 8.9, "2 eV": 7.9, "3 eV": 10, "5 eV": 9.0}, "colour_CIELAB": {"L*": 66, "a*": -3, "b*": -1, "C*": 4}, "sunlight_absorbed_by_an_opaque_piece_percent": 60, "daylight_through_a_10_nm_film_percent": 40, "width_of_hyperbolic_range_eV": 0.0, "absorption_of_a_small_sphere_in_water_um2_per_um3": {"400 to 700 nm": 13, "700 to 1350 nm": 9.2}, "mean_interband_ε2_from_800_to_2500_nm": 16}, "structure": {"cell": {"a": 6.841, "b": 4.03, "c": 13.578}, "sites": [["Sc", "4c", 0.1589, 0.25, 0.2434], ["Sc", "4c", 0.2594, 0.25, 0.5012], ["Sb", "4c", 0.0929, 0.25, 0.8557], ["Se", "4c", 0.4167, 0.25, 0.101]], "relaxed_in": "r²SCAN", "starting_structure": "a guess, made by putting other elements into another crystal's structure, and relaxing or resizing it with learned potentials"}, "ground_state": {"method": "r²SCAN", "program": "dft", "energy_above_hull_meV_per_atom": 0, "magnetic_order": "none"}, "notes_on_the_results": {"notes": ["The free electrons' plasma energy is 2.08 eV (2.2 along a, 2.4 along b and 1.5 along c). The plasmon is given for light polarised along b, where the crystal conducts best. That polarisation's ε₁ first rises through zero at 1.20 eV, but with an ε₂ of 6.9 that is too damped to count as a plasmon. The lowest zero that is sharp, or has little loss, is the plasmon at 17.23 eV.", "Up to 8 eV, the mean ε₂ of the transitions between bands has a local peak of 11 at 3.3 eV. For light polarised along b, the ε₂ of the transitions between bands is already over 1 at 0.3 eV, the lowest energy that is looked at, so no onset is given. A clear window, in which it stays under 1 just above the plasmon, is looked for only where the plasmon lies under 5 eV.", "At 633 nm, depending on the polarisation, it reflects 29% along a, 34% along b and 34% along c, a contrast of 5 points.", "Between 0.5 and 5 eV, a small sphere of it in water absorbs with its most prominent peak at 1.52 eV, where its cross-section for each volume is 11 μm² per μm³ and ε is 0.76 + 7.0i for the polarisation that absorbs most. By 5 eV that cross-section has risen further, to 48. The sphere's plasmon needs ε₁ near −3.5 and a small ε₂.", "From 0.42 eV to 1.47 eV, ε₁ is negative for one polarisation and positive for another, and that is the widest of several such stretches. But to count as hyperbolic it has to be larger in size than ε₂ in both, and no such range is 0.05 eV wide. Within that stretch it comes nearest at 0.67 eV, where ε is −4.5 + 34i along a, −10 + 24i along b and 6.7 + 14i along c.", "The remaining notes are on the crystal's structure and ground state.", "Learned potentials relaxed some other structures of this formula and put them higher, and DFT didn't calculate them, so one may still be lower."]}, "run_times": {"this_property": ["r²SCAN single point with independent-particle optics (16 atoms, 160 k-points, 145 empty bands): 81 min on 4 vCPUs (AMD EPYC)."]}}